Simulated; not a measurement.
{"formula": "SrZnCr2O8", "space_group": "R-3", "property": "elastic stiffness", "method": {"name": "r²SCAN, from the stresses under strains of about 1% with the atoms relaxed, at 0 K", "program": "dft", "known_error": "In our tests of r²SCAN on semiconductors and insulators without moments, the bulk modulus was typically 6% from the measured one (167 crystals), and the shear modulus 4%, mostly too high (57)."}, "notes": ["The constants are the independent ones, in Voigt's notation, with x along a and y in the plane of a and b.", "The first three moduli are a polycrystal's, as Hill's means of Reuss's and Voigt's bounds, and they give the sound speeds and the Debye temperature. The hydrostatic bulk modulus is a single crystal's, in the limit of zero pressure. The minimum conductivity is Cahill's estimate of what vibrations alone would carry in the same solid fully disordered, at high temperature, and isn't the crystal's.", "An elastically stable crystal can still have unstable vibrations.", "The remaining notes are on the crystal's structure and ground state.", "In a chromate or an alkali metal's vanadate, the gap in r²SCAN can be too wide, as four were by 15 to 23% in our tests."], "structure": {"cell": {"a": 4.942, "c": 21.177}, "sites": [["Sr", "3a", 0, 0, 0], ["Zn", "3b", 0, 0, 0.5], ["Cr", "6c", 0, 0, 0.2468], ["O", "6c", 0, 0, 0.3241], ["O", "18f", 0.0033, 0.3198, 0.2246]], "relaxed_in": "r²SCAN", "starting_structure": "a calculated one from the Alexandria database"}, "values": {"bulk_modulus_GPa": 62.5, "shear_modulus_GPa": 32.3, "young_modulus_GPa": 82.7, "poisson_ratio": 0.28, "elastically_stable": true, "elastic_constants_GPa": {"C11": 119, "C12": 44.7, "C13": 41.7, "C33": 79.5, "C44": 34.0, "C14": 8.8, "C15": -3.2}, "density_g_per_cm3": 4.28, "hydrostatic_bulk_modulus_GPa": 61.2, "bulk_modulus_bounds_GPa": [61.2, 63.7], "shear_modulus_bounds_GPa": [31.0, 33.6], "universal_anisotropy_index": 0.47, "bulk_over_shear_modulus": 1.93, "young_moduli_along_x_y_z_GPa": [87.7, 87.7, 58.3], "linear_compressibilities_along_x_y_z_per_TPa": [3.96, 3.96, 8.42], "longitudinal_sound_speed_km_per_s": 4.97, "transverse_sound_speed_km_per_s": 2.75, "mean_sound_speed_km_per_s": 3.06, "debye_temperature_K": 393, "minimum_lattice_thermal_conductivity_W_per_m_K": 1.1}, "ground_state": {"method": "r²SCAN", "program": "dft", "energy_above_hull_meV_per_atom": 55, "magnetic_order": "none"}, "run_times": {"this_property": ["r²SCAN relaxation in a fixed cell for the elastic constants, 5 runs (12 atoms, 196 k-points): from 5 s (1 step) to 19 s (5 steps) on 16 vCPUs (AMD EPYC), summing to 71 s."]}}